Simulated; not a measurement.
{"formula": "CdAlBiTe", "space_group": "R3m", "property": "vacancy", "of": {"defect": "Bi vacancy", "ends_as": "Cd on Bi's site beside a vacancy of Cd", "charge": 0}, "method": {"name": "r²SCAN+rVV10 supercell, relaxed in a fixed cell", "program": "dft", "known_error": "In 25 pure metals the vacancy's energy was 0.3 eV from the measured one on average and up to 1.1 eV off, and five vacancies other than O's in compounds with a gap were 0.2 to 1.1 eV too low; no alloy or metallic compound was checked, and of magnetic compounds only two oxides, whose O vacancies were 0.3 and 0.9 eV too high."}, "notes": ["It is in a supercell of 64 atoms that repeats every 12.8 Å.", "Only the neutral defect was calculated, though in a crystal with a gap a charged one may cost less.", "The values leave out spin–orbit coupling.", "The remaining notes are on the crystal's structure and ground state.", "Without spin–orbit coupling, the gap in r²SCAN+rVV10 of a compound of Pb, Bi or Po can be far wider than the real one, as it is in PbTe and Bi₂Te₃.", "With spin–orbit coupling a gap in r²SCAN+rVV10 is usually too narrow, so it needn't be nearer the real one than the gap without."], "caution": "Some of these results are doubtful; see the notes after them.", "structure": {"cell": {"a": 4.523, "c": 22.387}, "sites": [["Cd", "3a", 0, 0, 0], ["Al", "3a", 0, 0, 0.4989], ["Bi", "3a", 0, 0, 0.1271], ["Te", "3a", 0, 0, 0.6175]], "relaxed_in": "r²SCAN+rVV10", "starting_structure": "a calculated one, made by putting other elements into a structure from the Materials Project or the Crystallography Open Database and relaxing it with the learned potential PET-OMat"}, "values": {"formation_energy_with_its_atom_put_in_its_element_eV": 2.64, "the_same_with_no_atom_moved_eV": 3.58, "element_as": "rhombohedral Bi (space group R-3m)", "change_of_net_moment_muB": 1.0}, "ground_state": {"method": "r²SCAN+rVV10", "program": "dft", "energy_above_hull_meV_per_atom": 12, "magnetic_order": "none"}, "notes_on_the_results": {"notes": ["The energy with no atom moved is rough, since it adds the gain by relaxing as found on the relaxation's coarser k-points. In the unrelaxed cell, electrons or holes crowd the bands, for which our own rough estimate has taken 0.29 eV off. Without such corrections, relaxing gains 1.23 eV.", "Relaxing moves the nearest atoms: 3 Al by 0.12 Å outwards; 1 Cd by 2.60 Å inwards. That counts only the distance from the site, and the whole move is up to 3.09 Å. One Cd atom moves into the empty site and leaves its own, so the defect is an antisite beside a vacancy of Cd. The distances that shorten by 0.4 Å or more, to under 3.6 Å, are 3 Al–Cd from 4.53 to 2.81 Å.", "The crystal's gap in r²SCAN+rVV10 is 0.44 eV, and the vacancy leaves 0.9 empty states in it, about 0.3 eV above the valence band. Its filled levels lie in the valence band or near it, so any electrons that it frees lie that low, which doesn't rule out a deep donor.", "The final run's finer k-points raised the vacancy's energy by 0.15 eV, which is included. A learned potential (PET-OMat) gave DFT its first guess. It also pushed the atoms around this vacancy to look for other minima, and the lowest that it reached in that way led DFT to the same energy as another starting structure. From the undistorted crystal, DFT reached the same energy.", "The crystal lies above a mixture that has elemental Bi, so Bi's chemical potential in it may be above the element's, which would raise the energy by as much."]}, "run_times": {"this_property": ["The learned potential PET-OMat, relaxations of a supercell with a vacancy (63 atoms, 1 defect position): 39 s on 16 vCPUs (AMD EPYC).", "r²SCAN+rVV10 relaxation in a fixed cell, 7 runs (4 k-points): from 18 s (64 atoms, 5 steps) to 1.7 min (63 atoms, 17 steps) on 16 vCPUs, summing to 6.9 min.", "r²SCAN+rVV10 single point, 9 runs (63 atoms, spin-polarised): from 22 s to 82 s (both of those: 4 k-points) on 16 vCPUs, summing to 6.1 min.", "r²SCAN+rVV10 single point, 2 runs (4 atoms): 3 s (64 k-points) and 13 s (432 k-points) on 4 vCPUs.", "Together these used 3.7 vCPU-hours.", "Its runs, timed or not, include those on the perfect crystal, but not any shared ones behind its element's energy."]}}